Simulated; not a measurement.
{"formula": "Li2Nd2Si3", "space_group": "Cmcm", "property": "surface energy and work function", "of": {"face": "(0 1 0)", "terminations": ["half a plane of Nd, with 2 Li at 0.56 Å beneath it as cut", "half a plane of Nd, with 2 Si at 1.87 Å beneath it as cut"]}, "method": {"name": "r²SCAN on a slab", "program": "our DFT code", "known_error": "In our r²SCAN tests, work functions were 0.2 eV too low on average and up to 0.7 (37 faces of 16 crystals), and five elements' mean surface energies within 21% of measurement; compounds' are untested."}, "notes": ["The surface stress is rough: in our test on one face of a metal, it went from 0.8 to 1.9 N/m with the mesh and the thickness.", "The cut leaves half of one plane on each side, and a face that ends in a whole plane can have very different values.", "The cut breaks 23.2 Li–Nd (3.11 to 3.59 Å), 16.6 Nd–Si (3.10 to 3.60 Å), 6.6 Li–Si (2.60 Å) and 1.7 Nd–Nd (3.91 Å) bonds per nm², for the two new faces together.", "The slab's two sides differ, so its energy and stress are their means, and any pair of numbers is in the order of the terminations.", "The slab is bare and stoichiometric. A learned potential (PET-OMat) chose its cut and starting positions, from which r²SCAN relaxed it, with its middle held. A reconstruction may have been missed, and no other thickness was tried.", "The remaining notes are on the crystal's structure and ground state.", "Nd is calculated as trivalent, with its 4f electrons held in the core, so their moment and levels are left out. Its PAW file is pslibrary's, regenerated with an added f projector that was set by agreement with VASP."], "structure": {"cell": {"a": 4.412, "b": 18.525, "c": 6.825}, "sites": [["Li", "8f", 0, 0.1887, 0.0605], ["Nd", "4c", 0, 0.3416, 0.25], ["Nd", "4c", 0, 0.5525, 0.25], ["Si", "4c", 0, 0.7197, 0.25], ["Si", "8f", 0, 0.0574, 0.5759]], "relaxed_in": "r²SCAN", "starting_structure": "a calculated one from the Materials Project", "slab": {"atoms": 56, "thickness_A": 18.5, "surface_cell": {"a": 6.82, "b": 8.82, "gamma": 90.0}}}, "values": {"mean_surface_energy_J_per_m2": 1.16, "work_function_eV": [2.79, 2.2], "mean_tensile_surface_stress_averaged_over_directions_N_per_m": 0.8, "outer_atoms_move_out_from_slab_middle_A": [{"Nd": -0.33}, {"Nd": -0.29}]}, "ground_state": {"method": "r²SCAN", "program": "our DFT code", "energy_above_hull_meV_per_atom": 0, "magnetic_order_without_4f_moments": "none"}, "notes_on_the_results": {"notes": ["Another cut of this face gives 1.31 J/m², as the mean of its two sides."]}, "run_times": {"this_property": ["The learned potential PET-OMat, first guess at the structure, which DFT may not use (14 atoms): 7 s on 4 vCPUs (Intel Xeon).", "The learned potential PET-OMat, screening and relaxations of candidate slabs, 4 runs (at most 112 atoms): from 70 s (1 face) to 6.0 min (14 faces) on 16 vCPUs (AMD EPYC), summing to 10 min.", "Our DFT code, r²SCAN relaxation in a fixed cell, 4 runs (cell with vacuum): from 29 s (28 atoms, 54 k-points, 5 steps) to 49 s (56 atoms, 30 k-points, 5 steps) on 16 vCPUs, summing to 2.5 min.", "Our DFT code, r²SCAN single point, 8 runs: from 14 s (14 atoms, 720 k-points) to 72 s (56 atoms, 56 k-points, cell with vacuum) on 16 vCPUs (AMD EPYC), summing to 5.0 min.", "Together these used 4.7 vCPU-hours.", "These runs were for 4 cuts of its faces together."]}}